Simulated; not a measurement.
{"formula": "Sr4Pd2Al3", "space_group": "C2/m", "property": "Bader charges", "method": {"name": "r²SCAN, with Bader's analysis of the density", "program": "our DFT code", "known_error": "In our tests on over 100 crystals, our DFT code's and VASP's mean charges of an element differed by 0.01 e in the median, and by about 0.3 e at most, in perchlorates, where our DFT code's match a calculation with all the electrons."}, "notes": ["Sites are numbered by element in the order of the structure's list, and are given only where an element's atoms differ by 0.05 e or more.", "A Bader charge is not an oxidation state: in a salt it's usually smaller, and in an alloy it also counts how the atoms share the space.", "Our own script averages the atoms' charges, and gives any maximum of the density on a bond between two like atoms of a non-metal or metalloid to those atoms.", "Electrons between the atoms, as in an electride, count as an atom's unless the density has a maximum there."], "structure": {"cell": {"a": 16.984, "b": 4.138, "c": 7.692, "beta": 108.78}, "sites": [["Sr", "4i", 0.2317, 0, 0.1907], ["Sr", "4i", 0.4214, 0, 0.612], ["Pd", "4i", 0.4159, 0, 0.0496], ["Al", "2a", 0, 0, 0], ["Al", "4i", 0.0946, 0, 0.7637]], "relaxed_in": "r²SCAN", "starting_structure": "a calculated one from the Alexandria database"}, "values": {"mean_charges_e": {"Sr": 1.13, "Pd": -2.34, "Al": 0.05}, "charges_of_unlike_sites_e": {"Sr1": 1.08, "Sr2": 1.18, "Al1": 0.82, "Al2": -0.34}, "mean_basin_volumes_Å3": {"Sr": 25.8, "Pd": 34.7, "Al": 27.8}}, "ground_state": {"method": "r²SCAN", "program": "our DFT code", "energy_above_hull_meV_per_atom": 62, "magnetic_order": "none"}, "run_times": {"this_property": ["Our DFT code, r²SCAN single point with Bader charges (9 atoms, 405 k-points): 11 s on 16 vCPUs (AMD EPYC)."]}}